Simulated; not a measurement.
{"formula": "Ba3FeRu2O9", "space_group": "P6_3mc", "property": "orbital make-up of the electronic states", "method": {"name": "r²SCAN+U (U = 2.5 eV on Fe), with Löwdin's projections of the states", "program": "our DFT code", "known_error": "In our tests on eleven compounds of Cr to Ni, VASP's U, which acts on other orbitals than our DFT code's, gave the d states 1 to 9 points more of the valence edge, in one made the lowest empty state another band's, and moved the d states' centre up by up to 0.4 eV and the anion's p down by up to 0.6 in the five where those were compared, while another choice of orbitals often changes a share by 10 to 60% of itself."}, "notes": ["Our DFT code projects the states on free atoms' orbitals, made orthogonal by Löwdin's method, and our own script averages over energy, so counts and shares are approximate.", "A shell's centre is the mean energy of the middle 80% of its filled states, over all its element's atoms, and its marks are the means around their 10% and 90% points. Its count includes its share of the bonds, so a formally empty shell has one too.", "What a shell has below the lowest energy that is counted, as in the 2s bands of N, O and F, is left out, so its count can be short.", "Energies are from the Fermi level, and states are counted down to −12 eV, or −17 for Ba 5p. A shell may have gaps between its marks, so its centre is a mean and needn't be a level. Weight in a distant band can pull a mark far out, and the centre too.", "The U lowers the filled states of the shell that it acts on and raises the empty ones, so these figures depend on its size.", "Densities of states are of both spins, and are converged to about 5%, except beside narrow peaks and in dips. Those at the Fermi level are averaged over about 0.1 eV, so beside a steep edge they take in its tail.", "The rest of the states lies in shells that aren't named, such as most elements' outer s, or in no orbital, as between the atoms. Most metals' empty p shells aren't projected on, so their neighbours' counts and shares take in part of that weight.", "The empty d shell of Ba is projected on for the shares, and not for the counts.", "The d shell of Ba is wide enough to take in part of the neighbours' states, so its weight at the Fermi level can be too high.", "These states are calculated without spin–orbit coupling, which would split Ba 5p.", "The remaining notes are on the crystal's structure and ground state.", "r²SCAN+U can choose the wrong magnetic order, or give one to a crystal that really has none."], "caution": "The crystal's structure or ground state is in some doubt; see the notes after the results.", "values": {"filled_shells": {"Ba 5p": {"electrons_per_atom": 5.9, "centre_eV": -11.8, "lower_mark_eV": -12.1, "upper_mark_eV": -10.4}, "Fe 3d": {"electrons_per_atom": 5.7, "centre_eV": -6.43, "lower_mark_eV": -7.8, "upper_mark_eV": -2.5}, "Ru 4d": {"electrons_per_atom": 5.7, "centre_eV": -4.26, "lower_mark_eV": -6.8, "upper_mark_eV": -0.6}, "O 2p": {"electrons_per_atom": 5.1, "centre_eV": -3.59, "lower_mark_eV": -6.4, "upper_mark_eV": -1.5}}, "states_at_the_fermi_level_per_eV_per_atom": 0.17, "mean_states_per_eV_per_atom_in_ranges_from_the_fermi_level": {"−1.5 to 0 eV": 0.33, "−0.3 to 0 eV": 0.21, "0 to 0.3 eV": 0.14, "0 to 1.5 eV": 0.22}, "shares_at_the_fermi_level_percent": {"Ru 4d": 62, "O 2p": 27, "Fe 3d": 7, "Ba 5d": 3, "the rest": 2}, "states_at_the_fermi_level_per_eV_per_atom_of_its_element": {"Ba 5d": 0.021, "Fe 3d": 0.18, "Ru 4d": 0.77, "O 2p": 0.074}}, "structure": {"cell": {"a": 5.739, "c": 14.088}, "sites": [["Ba", "2a", 0, 0, 0], ["Ba", "2b", "1/3", "2/3", 0.1563], ["Ba", "2b", "1/3", "2/3", 0.8423], ["Fe", "2b", "1/3", "2/3", 0.5989], ["Ru", "2a", 0, 0, 0.2486], ["Ru", "2b", "1/3", "2/3", 0.4089], ["O", "6c", 0.163, 0.837, 0.6692], ["O", "6c", 0.1659, 0.8341, 0.329], ["O", "6c", 0.4849, 0.5151, 0.4957]], "relaxed_in": "r²SCAN+U (U = 2.5 eV on Fe)", "starting_structure": "a calculated one from the Alexandria database"}, "ground_state": {"method": "r²SCAN+U", "program": "our DFT code", "energy_above_hull_meV_per_atom": 7, "magnetic_order": "antiferromagnetic"}, "notes_on_the_results": {"notes": ["Within 1.5 eV of the Fermi level the density of states, per eV and atom and averaged over about 0.1 eV, is highest (0.71) at +1.05 eV. It stays above half of that from +0.93 to +1.23 eV. Unaveraged, it is under 0.002, as in a gap or a very light band, from about +1.26 to +1.61 eV.", "The remaining notes are on the crystal's structure and ground state.", "The crystal lies 7 meV per atom above another structure of this formula, one from the Materials Project in space group P6_3/mmc.", "The Ru ions lie on a symmetry axis and, by a rough count from the net moment, may have their d level partly filled, and no run started from a Jahn–Teller distortion that alternates from ion to ion. So r²SCAN+U could have missed a gap that needs such a distortion, or an order of the orbitals or charges.", "The electrons with a U may settle in several states, and this is the lowest that a search found in this cell.", "The crystal comes out as a metal with its U, which suits insulators: a U favours moments, and an order of charges or orbitals that would open a gap can be missed.", "The ground state leaves out spin–orbit coupling, which is strong on Ru, and can change or remove the moments, and with them the order and any gap."]}, "run_times": {"this_property": ["Our DFT code, r²SCAN+U single point with density of states, 2 runs (30 atoms, 147 k-points, 845-point k-mesh for the density of states, spin-polarised): 4.0 min each on 16 vCPUs (AMD EPYC).", "Of these, the runs added for the analysis of the shells (methods run: r²SCAN+U) used 64 vCPU-minutes.", "Of these, the runs added for the analysis of the Fermi level (methods run: r²SCAN+U) used 64 vCPU-minutes.", "A calculation may also rest on runs that weren't added for it."]}}